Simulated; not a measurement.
{"formula": "Cs2UBr6", "space_group": "Fm-3m", "property": "Bader charges", "method": {"name": "r²SCAN+U (U = 1 eV on uranium), with Bader's analysis of the density", "program": "our DFT code", "known_error": "In our tests on over 100 crystals, our DFT code's and VASP's mean charges of an element differed by 0.01 e in the median, and by about 0.3 e at most, in perchlorates, where our DFT code's match a calculation with all the electrons."}, "notes": ["A Bader charge is not an oxidation state: in a salt it's usually smaller, and in an alloy it also counts how the atoms share the space.", "Our own script averages the atoms' charges, and gives any maximum of the density on a bond between two like atoms of a non-metal or metalloid to those atoms.", "The values leave out spin–orbit coupling.", "The remaining notes are on the crystal's structure and ground state.", "The ground state's moments on uranium are the spins alone, without the orbital moments that spin–orbit coupling brings. The real moments on uranium, and their order, may be quite different, or they may vanish.", "In our tests on UO₂, CeO₂ and CeF₃, the gap in r²SCAN+U was about 1 to 3 eV too narrow (against the measured gaps in Chen and Kaltsoyannis, J. Phys. Chem. C 126, 11426, 2022; Lukens et al., Chemical Science, 2023; and Itoh et al., Journal of Luminescence, 2009).", "With spin–orbit coupling a gap in r²SCAN+U is usually too narrow, so it needn't be nearer the real one than the gap without.", "r²SCAN+U can choose the wrong magnetic order, or give one to a crystal that really has none.", "With a U, an order of the f orbitals can distort a crystal far more than it really does."], "caution": "The crystal's structure or ground state is in some doubt; see the notes after the results.", "structure": {"cell": {"a": 11.227}, "sites": [["Cs", "8c", 0.25, 0.25, 0.25], ["U", "4a", 0, 0, 0], ["Br", "24e", 0.2482, 0, 0]], "relaxed_in": "r²SCAN+U (U = 1 eV on uranium)", "starting_structure": "a calculated one from the Materials Project"}, "values": {"mean_charges_e": {"Cs": 0.88, "U": 2.24, "Br": -0.67}, "mean_basin_volumes_Å3": {"Cs": 41.1, "U": 19.9, "Br": 41.6}}, "ground_state": {"method": "r²SCAN+U", "program": "our DFT code", "energy_above_hull_meV_per_atom": 0, "magnetic_order": "ferromagnetic", "kind_of_order_is_decided_in_this_method": false}, "notes_on_the_results": {"notes": ["The remaining notes are on the crystal's structure and ground state.", "The crystal's relaxation began in space group I4/mmm with 9 atoms in the primitive cell, and ended within 0.03 Å of the higher symmetry of space group Fm-3m.", "The magnetic order is undecided, since the lowest states are too close to rank with confidence. The spins lie 7.9 Å or more apart and hardly couple, so they would be paramagnetic at all but the lowest temperatures.", "The gap depends on the order: in r²SCAN+U and on the same k-points, another state, with opposed spins and no net moment, has a gap that is 0.09 eV wider.", "An order of the f orbitals strains the crystal by up to 0.4% and shifts atoms by up to 0.01 Å, which is averaged out in the structure that is given."]}, "run_times": {"this_property": ["Our DFT code, r²SCAN+U single point with Bader charges (9 atoms, 128 k-points, spin-polarised): 24 s on 16 vCPUs (AMD EPYC)."]}}